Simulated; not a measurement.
{"subject": "A step of wet etching: the Ge–H bond of GeH(GeH₃)₂–H, attacked in water by HF₂⁻, with 3 further water molecules", "context": "The cluster is a free molecule that stands for one site of germanium, with no lattice to hold it. The etchant is met in buffered and dilute HF. Clusters and etchants are crossed systematically, so this needn't be a workable etch, and one step's rate isn't a film's etch rate.", "cluster_smiles": "[GeH3][GeH:1]([GeH3])[H:2]", "etchant_smiles": "[F-:3].F", "numbered_atoms": "1 is the centre, 2 leaves it, and 3 or an atom like it attacks. Protons on N, O, S and halogens are free to move, so the names are of the starting forms.", "total_charge": -1, "method": {"search": "A learned potential (OrbMol-v2), with a correction for the solvent that we fitted to DFT, searched at random for the complexes, intermediates and saddles, with protons passing directly or by way of the other molecules. It kept only paths on which the named etchant breaks the named bond, though a water may bind the centre too, and which leave the cluster's other bonds whole. So an attack by another of the molecules, on another bond or on a capping group may be faster. Most of that search ran on a quicker network that we taught to copy the potential, which then refined the lowest. All structures are closed shells, so no path by way of radicals, or of the solid's own electrons and holes, was searched.", "structures_and_vibrations": "B3LYP-D4 in PySCF, in a C-PCM continuum of water with SMD's radii (but at least 2 Å for metals), then converged the lowest candidates, followed each saddle downhill to both its ends by relaxations in short steps, and gave the vibrations, by differences of its forces. Its basis is def2-SVP on H to F, and def2-TZVP on heavier atoms without the main groups' f functions, with diffuse functions on N, chalcogens and halogens. Every structure, vibration and energy here is from DFT or beyond. ", "energies": "Final energies are single points by PySCF, in the def2-TZVPD basis with density fitting, in SMD's continuum of water at 25 °C, with SMD18's radii for Br and I and at least 2 Å for each metal. Elements past Kr have def2's scalar-relativistic core potentials, and there is no other relativity, no spin–orbit coupling and no counterpoise correction. The second continuum is C-PCM, with 1.2 times the van der Waals radii (1.32 Å for H, and at least 2.4 Å for metals) and no surface tensions. The values in a vacuum are on the same structures. There most ions with two or more negative charges don't bind their last electrons, which only the basis holds in. CCSD(T) is a composite estimate of its basis limit in a vacuum, with ωB97M-V's solvation energy added: Hartree–Fock in quadruple zeta, MP2's correlation extrapolated from triple and quadruple zeta (both by PySCF), and Psi4's DLPNO-CCSD(T) less its local MP2 in triple zeta, with its normal cut-offs, but for a tight one on pairs and looser ones on triples. The bases are jun-cc-pV(n+d)Z for H, B to F and Al to Cl, cc-pwCVnZ for the d block, and aug-cc-pwCVnZ less its highest diffuse shell for the heavier p block, with core potentials from Cu on. The d block's outer cores and the heavier p block's d shells are correlated, and other cores are frozen. On 14 small reactions of ours, the local approximation was 0.014 eV (0.6% of their mean size) from canonical CCSD(T) on average, and at most 0.04 eV (3%), and bound every complex a little too weakly.", "charges_and_bond_orders": "Charges, Wiberg's bond orders (both in intrinsic atomic orbitals) and frontier levels are ωB97M-V's in SMD. Atoms are numbered by their lines in that point's own structure, and angles are in degrees.", "free_energies": "A free energy adds to each method's energy the zero-point and thermal terms of a rigid rotor and harmonic oscillator, with Grimme's free-rotor entropy for soft modes, at 1 mol/L. Each state is the lowest arrangement that was found for it, with no symmetry number or entropy of conformers, so values are for one bond. Changes of conformer and of hydrogen bonds, the moves of protons away from an intermediate's centre or within the reactants' and products' complexes, and a metal's uptake of water are all taken to be fast.", "barriers_and_rates": "The barrier is the largest rise in free energy along the path, from the separate reactants, their complex, or any intermediate that is reached before that rise's top. B3LYP-D4, with estimated thermal terms, judges which minima off the path are so reached. But where such a minimum seemed deep enough to raise the barrier, and its way in lay within about 30 kJ/mol of that top, ωB97M-V at 25 °C settles it for all methods. Every method's barrier is along the path that is lowest by ωB97M-V, which needn't be its own lowest. Rates are Eyring's, with no tunnelling or recrossing. The continuum is that of pure water at 25 °C at every temperature, which is a rough stand-in for a hot or concentrated bath, and its own entropy is counted in the energy. Bringing molecules together costs a gas's entropy here, so a barrier from the separate reactants probably grows too fast with temperature, by roughly 15 kJ/mol in 100 K, and these rates give no reliable activation energy."}, "known_errors": "These calculations missed their check against measurements, in every method. On 31 measured rates of molecules in water, ωB97M-V's barriers are 13 kJ/mol (17%) off on average, which is over a hundredfold in rate. It orders 49 of 53 clearly different pairs of molecules' rates rightly, but its differences are about as far off as the measured ones are large. Against 19 etch rates of Si, Ge and their compounds, each taken as one site's barrier, it's 27 kJ/mol (30%) off, and orders only 16 of 21 clear pairs rightly, so it doesn't predict selectivities. Its 22 activation energies are 30 kJ/mol (51%) too low on average. No molecule tested an oxidation, fluoride's attack on Si, or any bond of Si or Ge but Si–O, and nothing tested HfO₂, ZrO₂, a low-k film or any III–V compound but AlN. For bonds of Ge, ωB97M-V rightly makes SiGe slower than Si in TMAH, but with a barrier 40 kJ/mol (46%) too high. That of Ge in H₂O₂ is 57 (83%) too high, which wrongly makes it slower than Si there, though it really etches far faster. In our own tests, three new searches in place of the one, with an earlier and less thorough way of following them up, moved 102 barriers by 4 kJ/mol (6%) on average, 13 of them by over 10, and by at most 26. Converging and vibrating the structures again in a triple-zeta basis on every atom moved 21 smaller cases' barriers by 1.2 kJ/mol (1.4%) on average, and by at most 4. The forces leave out the grid's response. Adding it, on a finer grid, moved 34 structures' free energies by 0.3 kJ/mol on average (0.4% of a typical barrier), and by at most 3.", "separate_reactants": {"about": "The zero of every level is the cluster alone at 1 mol/L, and the etchant together with its waters at 1 mol/L, each in the continuum. The etchant's waters are arranged as in a further search, for forms with fewer hydrogen bonds, whose softer vibrations lower the free energy. ", "cluster": {"centre": "Ge2", "centre's_charge": 0.15, "centre's_neighbours": [{"atoms": "Ge2–H7", "group": "H, which leaves", "length_ang": 1.546, "bond_order": 0.97, "charge": -0.08}, {"atoms": "Ge2–Ge1", "group": "GeH₃", "length_ang": 2.437, "bond_order": 0.99, "charge": 0.28, "angle_from_the_leaving_atom": 110}, {"atoms": "Ge2–Ge3", "group": "GeH₃", "length_ang": 2.437, "bond_order": 0.99, "charge": 0.28, "angle_from_the_leaving_atom": 110}, {"atoms": "Ge2–H8", "group": "H", "length_ang": 1.546, "bond_order": 0.97, "charge": -0.08, "angle_from_the_leaving_atom": 107}], "highest_filled_eV": -9.348, "lowest_empty_eV": 1.337}, "etchant_with_its_waters": {"molecules": "HF₂⁻ + 3 H₂O", "highest_filled_eV": -11.33, "imaginary_modes_counted_as_real_per_cm": ["52i"]}}, "mechanism": "direct: no adduct of the new group was found to lie on the path", "lowest_path_found": [{"point": "the reactants' complex", "molecules": "Ge₃H₈ + HF₂⁻ + 3 H₂O", "free_energy_at_25_C_kJ_per_mol": {"ωB97M-V": 37.5, "PBE0-D3(BJ)": 34.8, "r²SCAN-D4": 33.6, "LC-ωPBE-D3(BJ)": 37.5, "CCSD(T)": 43.2, "ωB97M-V in C-PCM": 47.6}, "energy_without_thermal_terms_by_ωB97M-V_kJ_per_mol": -27.8, "centre": "Ge2", "centre's_charge": 0.14, "centre's_neighbours": [{"atoms": "Ge2–H4", "group": "H, which leaves", "length_ang": 1.546, "bond_order": 0.97, "charge": -0.07}, {"atoms": "Ge2–Ge1", "group": "GeH₃", "length_ang": 2.436, "bond_order": 1.0, "charge": 0.27, "angle_from_the_leaving_atom": 109}, {"atoms": "Ge2–Ge3", "group": "GeH₃", "length_ang": 2.435, "bond_order": 1.0, "charge": 0.28, "angle_from_the_leaving_atom": 109}, {"atoms": "Ge2–H13", "group": "H", "length_ang": 1.542, "bond_order": 0.96, "charge": -0.08, "angle_from_the_leaving_atom": 107}]}, {"point": "saddle 1", "what": "Between the two ends of its descents, Ge2–F5 forms, Ge2–H4 breaks and H17 moves from F6 to H4.", "unstable_mode_per_cm": "536i", "that_mode_mostly_changes": ["F6–H17", "H4–H17", "Ge2–H4"], "free_energy_at_25_C_kJ_per_mol": {"ωB97M-V": 143.2, "PBE0-D3(BJ)": 141.5, "r²SCAN-D4": 127.6, "LC-ωPBE-D3(BJ)": 150.6, "CCSD(T)": 166.6, "ωB97M-V in C-PCM": 144.4}, "energy_without_thermal_terms_by_ωB97M-V_kJ_per_mol": 78.3, "centre": "Ge2", "centre's_charge": 0.45, "centre's_neighbours": [{"atoms": "Ge2–H4", "group": "H₂, which leaves", "length_ang": 1.956, "bond_order": 0.33, "charge": -0.25}, {"atoms": "Ge2–Ge1", "group": "GeH₃", "length_ang": 2.436, "bond_order": 0.97, "charge": 0.28, "angle_from_the_leaving_atom": 88}, {"atoms": "Ge2–Ge3", "group": "GeH₃", "length_ang": 2.44, "bond_order": 0.97, "charge": 0.28, "angle_from_the_leaving_atom": 90}, {"atoms": "Ge2–F5", "group": "F", "length_ang": 1.997, "bond_order": 0.35, "charge": -0.66, "hydrogen_bonds_accepted": 1, "angle_from_the_leaving_atom": 175}, {"atoms": "Ge2–H13", "group": "H", "length_ang": 1.542, "bond_order": 0.94, "charge": -0.08, "angle_from_the_leaving_atom": 84}], "other_changing_bonds": [{"atoms": "H4–H17", "length_ang": 0.982, "bond_order": 0.47}, {"atoms": "F6–H17", "length_ang": 1.193, "bond_order": 0.35}]}, {"point": "the products' complex", "molecules": "Ge₃H₇F₂⁻ + H₂ + 3 H₂O", "free_energy_at_25_C_kJ_per_mol": {"ωB97M-V": 28.1, "PBE0-D3(BJ)": 43.8, "r²SCAN-D4": 27.3, "LC-ωPBE-D3(BJ)": 39.7, "CCSD(T)": 46.9, "ωB97M-V in C-PCM": 26.1}, "energy_without_thermal_terms_by_ωB97M-V_kJ_per_mol": -19.2, "centre": "Ge2", "centre's_charge": 0.64, "centre's_neighbours": [{"atoms": "Ge2–H4", "group": "H₂, which leaves", "length_ang": 3.583, "bond_order": 0, "charge": 0.0}, {"atoms": "Ge2–Ge1", "group": "GeH₃", "length_ang": 2.436, "bond_order": 0.96, "charge": 0.26}, {"atoms": "Ge2–Ge3", "group": "GeH₃", "length_ang": 2.432, "bond_order": 0.97, "charge": 0.26}, {"atoms": "Ge2–F5", "group": "F", "length_ang": 1.915, "bond_order": 0.44, "charge": -0.69, "hydrogen_bonds_accepted": 0}, {"atoms": "Ge2–F6", "group": "F", "length_ang": 2.219, "bond_order": 0.23, "charge": -0.66, "hydrogen_bonds_accepted": 2}, {"atoms": "Ge2–H13", "group": "H", "length_ang": 1.541, "bond_order": 0.93, "charge": -0.1}], "imaginary_modes_counted_as_real_per_cm": ["55i", "10i"]}], "barrier": {"at_25_C_kJ_per_mol": {"ωB97M-V": 143.2, "PBE0-D3(BJ)": 141.5, "r²SCAN-D4": 127.6, "LC-ωPBE-D3(BJ)": 150.6, "CCSD(T)": 166.6, "ωB97M-V in C-PCM": 144.4}, "range_over_the_methods_kJ_per_mol": 39.0, "that_range_as_percent_of_ωB97M-V's_barrier": 27, "by_ωB97M-V_it_runs": "from the separate reactants to saddle 1", "its_parts_by_ωB97M-V_kJ_per_mol": {"energy_in_a_vacuum": 56.7, "the_continuum": 21.6, "zero_point_energy": 3.2, "thermal_enthalpy": -3.0, "minus_T_times_entropy": 64.7}, "the_same_rise_by_the_structures'_B3LYP-D4_kJ_per_mol": 144.8}, "rates": [{"celsius": 25, "barrier_by_ωB97M-V_kJ_per_mol": 143.2, "log10_of_the_rate_per_second_with_1_mol_per_L_of_etchant": {"ωB97M-V": -12.3, "PBE0-D3(BJ)": -12.0, "r²SCAN-D4": -9.6, "LC-ωPBE-D3(BJ)": -13.6, "CCSD(T)": -16.4, "ωB97M-V in C-PCM": -12.5}, "log10_of_the_dilute_rate_constant_from_the_separate_reactants_by_ωB97M-V_L_per_mol_s": -12.3}, {"celsius": 80, "barrier_by_ωB97M-V_kJ_per_mol": 154.6, "log10_of_the_rate_per_second_with_1_mol_per_L_of_etchant": {"ωB97M-V": -10.0, "PBE0-D3(BJ)": -9.8, "r²SCAN-D4": -7.7, "LC-ωPBE-D3(BJ)": -11.1, "CCSD(T)": -13.5, "ωB97M-V in C-PCM": -10.2}}], "net_reaction": {"about": "That bond's reaction with the neutral reagent, between separate molecules in the continuum with no explicit water, each at 1 mol/L but for water, which is pure. Against eight measured equilibria, ωB97M-V's net reactions are 28 kJ/mol (109%) too favourable for the four in which HF replaces a borate's OH, and 6 (47%) off on average for the rest. Against the NBS tables (Wagman et al., J. Phys. Chem. Ref. Data 11, Suppl. 2, 1982), ωB97M-V in SMD hydrates a lone HF 14 kJ/mol (43%) too weakly, and a water 4 kJ/mol (16%) too strongly, which by itself makes the side with HF too high.", "smiles": "F + [GeH3][GeH2][GeH3] >> [F][GeH]([GeH3])[GeH3] + [H][H]", "free_energy_at_25_C_kJ_per_mol": {"ωB97M-V": -27.2, "PBE0-D3(BJ)": -18.7, "r²SCAN-D4": -31.8, "LC-ωPBE-D3(BJ)": -21.8, "CCSD(T)": -19.0, "ωB97M-V in C-PCM": -24.4}, "energy_without_thermal_terms_by_ωB97M-V_kJ_per_mol": -21.5}, "other_saddles_or_held_points": {"about": "These are the structures' own B3LYP-D4 energies, with no thermal terms, above the reactants' complex. None is on the paths above.", "list": [{"between": ["the products' complex", "an adduct"], "is_a_saddle": true, "energy_kJ_per_mol": 118.8, "changing_bonds_ang": ["Ge–H 1.93", "Ge–F 1.97", "H–H 1.11", "F–H 1.07"]}]}, "starts_in_the_search": 10760, "series": ["Ge–H, with H or GeH₃ on the centre, in which what changes is the number of GeH₃ groups on the centre", "MH–H with two M′H₃ groups, in which what changes is the elements M and M′", "GeH(GeH₃)₂–H with each etchant"], "structures_ang": {"the separate cluster": ["Ge 0.078 -1.775 1.013", "Ge -0.942 0.286 0.205", "Ge 0.616 1.564 -1.163", "H 1.325 -1.458 1.865", "H -0.905 -2.591 1.881", "H 0.518 -2.656 -0.175", "H -2.202 -0.053 -0.624", "H -1.400 1.145 1.406", "H -0.028 2.865 -1.689", "H 1.074 0.728 -2.376", "H 1.867 1.945 -0.344"], "the reactants' complex": ["Ge -2.438 -0.296 -0.433", "Ge -0.721 1.204 -1.290", "Ge -0.463 3.145 0.157", "H -1.122 1.674 -2.708", "F 2.806 0.305 0.842", "F 3.088 -1.215 -0.839", "O 0.024 -2.812 1.352", "O 0.569 -0.197 2.197", "O 0.825 -2.540 -1.333", "H -3.836 0.280 -0.747", "H -2.344 -1.697 -1.072", "H -2.321 -0.448 1.096", "H 0.626 0.464 -1.419", "H -1.743 4.007 0.128", "H -0.217 2.707 1.616", "H 0.722 4.030 -0.286", "H 1.664 -2.036 -1.192", "H 0.185 -1.898 1.677", "H 2.950 -0.451 -0.001", "H -0.118 0.391 1.846", "H 1.385 0.036 1.690", "H 0.276 -2.769 0.403", "H 0.204 -1.883 -1.683"], "saddle 1": ["Ge -1.567 -1.113 1.273", "Ge -1.110 -0.782 -1.097", "Ge 0.819 0.355 -2.067", "H -0.097 -2.455 -1.049", "F -2.275 0.835 -1.214", "F 1.858 -2.531 -0.099", "O -0.952 2.771 0.011", "O 0.745 1.607 1.844", "O 2.596 -0.500 1.546", "H -0.295 -1.511 2.042", "H -2.163 0.161 1.903", "H -2.597 -2.255 1.422", "H -2.007 -1.556 -2.085", "H 1.809 0.821 -0.988", "H 1.556 -0.596 -3.032", "H 0.340 1.589 -2.860", "H 0.784 -2.472 -0.616", "H -0.437 3.219 -0.676", "H 1.897 0.188 1.555", "H -1.479 2.087 -0.473", "H 0.155 1.349 2.568", "H 0.142 1.988 1.158", "H 2.276 -1.201 0.936"], "the products' complex": ["Ge -0.661 1.696 0.657", "Ge -1.403 -0.612 0.901", "Ge -1.858 -1.988 -1.053", "H -3.330 1.189 -1.524", "F -3.225 -0.214 1.340", "F 0.706 -1.151 0.468", "O 1.816 -0.227 -1.717", "O 3.811 0.894 -0.058", "O 2.444 -0.191 2.175", "H 0.437 2.036 1.686", "H -0.082 1.928 -0.754", "H -1.835 2.678 0.861", "H -1.129 -1.316 2.243", "H -1.296 -3.412 -0.855", "H -3.373 -2.098 -1.330", "H -1.182 -1.377 -2.297", "H -2.777 1.170 -2.046", "H 1.239 0.489 -2.020", "H 1.352 -0.595 -0.918", "H 3.424 0.573 0.786", "H 3.176 0.558 -0.729", "H 1.989 0.542 2.617", "H 1.758 -0.574 1.565"]}, "run_times": ["search by a learned potential (OrbMol-v2) plus a model of solvation, 4 runs (11 to 23 atoms): 69 to 1,224 s each on 16 vCPUs (AMD EPYC).", "convergence of saddles, with the descents to their ends, by B3LYP-D4 in C-PCM water, in PySCF, 3 runs (23 atoms): 136 to 1,284 s each on 8 vCPUs (AMD EPYC).", "relaxation of the lowest candidates by B3LYP-D4 in C-PCM water, in PySCF, 2 runs (23 atoms): 427 to 433 s each on 8 vCPUs (AMD EPYC).", "vibrations by B3LYP-D4 in C-PCM water, in PySCF, 3 runs (23 atoms): 669 to 974 s each on 16 vCPUs (AMD EPYC).", "relaxation of the lowest candidates by B3LYP-D4 in C-PCM water, in PySCF, 5 runs (2 to 12 atoms): 12 to 118 s each on 4 vCPUs (AMD EPYC).", "vibrations by B3LYP-D4 in C-PCM water, in PySCF, 5 runs (2 to 12 atoms): 4 to 311 s each on 4 vCPUs (AMD EPYC).", "search by a learned potential (OrbMol-v2) plus a model of solvation, 2 runs (2 atoms): 11 to 13 s each on 4 vCPUs (AMD EPYC).", "def2-TZVPD single points in PySCF, in four functionals in SMD water, and in ωB97M-V also in C-PCM and a vacuum, 8 runs (2 to 23 atoms): 5 to 803 s each on 4 vCPUs (AMD EPYC, Intel Xeon)."]}